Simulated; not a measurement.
{"formula": "TiPt5Sb", "space_group": "P4/mmm", "property": "Mössbauer parameters", "of": {"nucleus": "121Sb"}, "method": {"name": "r²SCAN", "program": "dft", "known_error": "In our tests its isomer shifts missed 16 measured ones by 0.5 mm/s on average, and its quadrupole couplings missed 83 measured ones of various elements, three of them Sb's, by 10% in the median."}, "notes": ["The parameters are for atoms at rest. Velocities are for the γ ray of 37.13 keV. The coupling is eQVzz, for the ground level's tabulated quadrupole moment Q of −543 mb (Stone, IAEA, INDC(NDS)-0833, 2021).", "The isomer shift is against InSb, from the density at the nucleus by a straight line that is fitted to the measured shifts of 16 sites. In our tests that line put InSb itself at +0.47 mm/s, and not at zero. How well it ranks similar crystals hasn't been tested.", "Spin–orbit coupling is left out, which can move the gradients at and beside Pt and Sb. In our tests it moved some heavy elements' by next to nothing, and Bi's in Bi₂Se₃ by over half."], "values": {"sites": {"Sb": {"isomer_shift_mm_per_s": 1.99, "quadrupole_coupling_mm_per_s": 1.64, "Vzz_1e21_V_per_m2": -3.73, "asymmetry": 0, "Vzz_axis": "along c"}}}, "structure": {"cell": {"a": 3.954, "c": 7.6}, "sites": [["Ti", "1a", 0, 0, 0], ["Pt", "1c", 0.5, 0.5, 0], ["Pt", "4i", 0, 0.5, 0.2525], ["Sb", "1d", 0.5, 0.5, 0.5]], "relaxed_in": "r²SCAN", "starting_structure": "a calculated one, made by putting other elements into a structure from the Materials Project or the Crystallography Open Database and relaxing it with the learned potential PET-OMat"}, "ground_state": {"method": "r²SCAN", "program": "dft", "energy_above_hull_meV_per_atom": 13, "magnetic_order": "none"}, "notes_on_the_results": {"notes": ["By Löwdin's projections, Sb's valence shell holds 1.62 s and 3.37 p electrons, of which the p orbital along the axis of Vzz holds 1.13 electrons, and the two across it 1.12 each on average. These counts move charge from anions to cations, so they compare only between sites with like neighbours, and to about 0.03 electron. In our tests an imbalance of under 0.2 electron followed the gradient poorly. In a few test crystals an s electron was worth about −19 mm/s of shift, and a p electron +1."]}, "run_times": {"this_property": ["r²SCAN single point with electric field gradients (7 atoms, 3,388 k-points): 16 s on 16 vCPUs (AMD EPYC).", "r²SCAN single point with electric field gradients (7 atoms, 1,536 k-points): 24 s on 4 vCPUs (AMD EPYC).", "r²SCAN single point (7 atoms, 810 k-points): 22 s on 4 vCPUs (AMD EPYC).", "Together these used 7.3 vCPU-minutes."]}}